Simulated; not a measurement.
{"formula": "La3CoBi", "space_group": "Cmmm", "property": "electric field gradients and quadrupole couplings", "method": {"name": "r²SCAN+rVV10", "program": "dft", "known_error": "In our tests on 74 crystals, none a known magnet or with a U, 83 quadrupole couplings lay typically 10% from the measured ones, but small ones can be far off, and in four salts with nearly degenerate d orbitals Fe's Mössbauer splittings were mostly 1.6 to 3 times too large."}, "notes": ["The gradients are for atoms at rest. Vzz is the tensor's principal value of largest size. A coupling is the size of eQVzz/h, for the isotope's tabulated quadrupole moment Q (Stone, IAEA, INDC(NDS)-0833, 2021, and for Bi arXiv:2503.19488). A site's number counts its element's sites in the structure's order. The gradients are calculated with harder PAW data than usual, which can change the gradients at elements other than Bi by about a tenth.", "Spin–orbit coupling is left out, which can move the gradients at and beside Bi. In our tests it moved some heavy elements' by next to nothing, and Bi's in Bi₂Se₃ by over half.", "At La1, La2, La3 and Co, a coarser mesh of k-points may change the gradient by up to a quarter, or by 0.04 × 10²¹ V/m² where it is small.", "The gradients are those of the magnetic state, whose order, uneven filling of the orbitals or slight distortion can give a site a gradient or an asymmetry that the structure's symmetry forbids. Where it makes a site's atoms differ, the largest is given. An NQR line leaves out the hyperfine field of that order, which would split it.", "The remaining notes are on the crystal's structure and ground state.", "r²SCAN puts the magnetic metals Cr, Fe and Co too low in energy beside many of their compounds, so one that has been made can seem unstable, most of all where that element is among its competing phases."], "caution": "The crystal's structure or ground state is in some doubt; see the notes after the results.", "structure": {"cell": {"a": 7.817, "b": 15.19, "c": 4.897}, "sites": [["La", "4e", 0.25, 0.25, 0], ["La", "4g", 0.1974, 0, 0], ["La", "4j", 0, 0.379, 0.5], ["Co", "4i", 0, 0.4032, 0], ["Bi", "4j", 0, 0.1442, 0.5]], "relaxed_in": "r²SCAN+rVV10", "starting_structure": "a calculated one from the Alexandria database"}, "values": {"sites": {"La1": {"Vzz_1e21_V_per_m2": -7.57, "asymmetry": 0.52, "isotope": "139La", "quadrupole_coupling_size_MHz": 37.7, "highest_NQR_line_MHz": 7.85}, "La2": {"Vzz_1e21_V_per_m2": 8.76, "asymmetry": 0.38, "isotope": "139La", "quadrupole_coupling_size_MHz": 43.6, "highest_NQR_line_MHz": 9.21}, "La3": {"Vzz_1e21_V_per_m2": 18.9, "asymmetry": 0.18, "isotope": "139La", "quadrupole_coupling_size_MHz": 94.3, "highest_NQR_line_MHz": 20.1}, "Co": {"Vzz_1e21_V_per_m2": 8.06, "asymmetry": 0.29, "isotope": "59Co", "quadrupole_coupling_size_MHz": 81.8, "highest_NQR_line_MHz": 17.4}, "Bi": {"Vzz_1e21_V_per_m2": 10.3, "asymmetry": 0.52, "Vzz_axis": "along a (towards a neighbouring La)", "isotope": "209Bi", "quadrupole_coupling_size_MHz": 105, "highest_NQR_line_MHz": 17.1}}}, "ground_state": {"method": "r²SCAN+rVV10", "program": "dft", "energy_above_hull_meV_per_atom": 64, "magnetic_order": "ferromagnetic", "kind_of_order_is_decided_in_this_method": false}, "notes_on_the_results": {"notes": ["By Löwdin's projections, Bi's p orbital along the axis of Vzz holds 1.25 electrons, and the two across it 1.25 each on average. These counts move charge from anions to cations, so they compare only between sites with like neighbours, and to about 0.03 electron. In our tests an imbalance of under 0.2 electron followed the gradient poorly.", "The remaining notes are on the crystal's structure and ground state.", "Another structure of this formula, one built by analogy with a form of La₃CoSb, in space group Pnma, lies 63 meV per atom below the crystal.", "The magnetic order is undecided, since a rougher run with opposed spins, which are slight within the atomic spheres, ended near or below parallel spins and wasn't followed up. DFT often gives a metal weak moments that the real one lacks, so this one's may not be real."]}, "run_times": {"this_property": ["r²SCAN+rVV10 single point with electric field gradients, 2 runs (10 atoms, spin-polarised, 800 eV cutoff): 2.3 min (648 k-points) and 4.3 min (1,408 k-points) on 16 vCPUs (AMD EPYC).", "r²SCAN+rVV10 single point (10 atoms, 320 k-points, spin-polarised): 44 s on 16 vCPUs (AMD EPYC).", "Together these used 2.0 vCPU-hours."]}}